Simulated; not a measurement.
{"formula": "Cu3Au12Zn", "space_group": "P4/mmm", "property": "plasma frequency and Fermi velocity", "method": {"name": "r²SCAN", "program": "The DFT code and BoltzTraP2 26.3.1", "known_error": "In our tests on 28 metals, its plasma frequencies missed the measured ones by 13% in the median and were mostly too high, most of all in the magnets Fe and FeSn, at 1.7 and 2.6 times the measured."}, "notes": ["BoltzTraP2 interpolated the bands from 3570 irreducible k-points. The sums over the Fermi surface are at 300 K, without spin–orbit coupling. The plasma frequency is Drude's, unscreened. All electrons are taken to have one mean free path λ, which isn't calculated. Correlations that make electrons heavier are left out."], "structure": {"cell": {"a": 4.03, "c": 16}, "sites": [["Cu", "1a", 0, 0, 0], ["Cu", "2g", 0, 0, 0.2475], ["Au", "1c", 0.5, 0.5, 0], ["Au", "1d", 0.5, 0.5, 0.5], ["Au", "2h", 0.5, 0.5, 0.2485], ["Au", "4i", 0, 0.5, 0.1241], ["Au", "4i", 0, 0.5, 0.373], ["Zn", "1b", 0, 0, 0.5]], "relaxed_in": "r²SCAN", "starting_structure": "a calculated one from the Alexandria database"}, "values": {"plasma_frequency_eV": 6.98, "rms_fermi_velocity_1e5_m_per_s": 10.3, "resistivity_times_mean_free_path_1e-16_ohm_m2": 10.8, "lowest_plasma_frequency_eV": 6.89, "highest_plasma_frequency_eV": 7.02, "resistivity_times_mean_free_path_along_best_axis_1e-16_ohm_m2": 10.6, "resistivity_times_mean_free_path_along_worst_axis_1e-16_ohm_m2": 11.1}, "ground_state": {"method": "r²SCAN", "program": "dft", "energy_above_hull_meV_per_atom": 16, "magnetic_order": "none"}, "notes_on_the_results": {"notes": ["The plasma frequency is 7.02 eV in the ab plane and 6.89 along c, with a root mean square of 6.98. On their own k-mesh, these sums have 0.29 states per eV and atom at the Fermi level.", "The resistivity times λ is 10.6 × 10⁻¹⁶ Ω m² in the ab plane and 11.1 along c, with a harmonic mean of 10.8."]}, "run_times": {"this_property": ["r²SCAN single point with band energies, 18 runs (16 atoms, 196 k-points): from 20 s (bands at 40 k-points) to 1.8 min (bands at 320 k-points) on 16 vCPUs (Intel Xeon), summing to 19 min.", "BoltzTraP2, band interpolation and Boltzmann transport, 5 runs (16 atoms): from 15 s (11 bands, 207 irreducible k-points) to 36 s (11 bands, 1,309 irreducible k-points) on 4 vCPUs (AMD EPYC), summing to 2.0 min.", "BoltzTraP2, band interpolation and Boltzmann transport (16 atoms, 11 bands, 3,570 irreducible k-points): 93 s on 32 vCPUs (AMD EPYC).", "Together these used 6.1 vCPU-hours."]}}